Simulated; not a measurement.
{"subject": "Diffusion of one Ni adatom on bare tetragonal W₂N(001), of the β-Mo₂N type", "series": ["Adatoms on bare tetragonal W₂N(001), of the β-Mo₂N type, in which the adatom changes", "Ni adatoms on bare faces of compounds and semiconductors, in which the substrate changes"], "substrate": "The cell has W₆₄N₃₂ and one adatom, in 12.10 × 12.10 Å at 90°, and is 21.8 Å high. The slab was cut from the bulk crystal, with 4 atomic layers. The lowest 2 are held at the bulk's places. The best arrangements from annealing with the learned potential PET-MAD-S were at most 0.01 eV lower in DFT. Its lattice constants are r²SCAN+rVV10's. This ordered crystal is a model of the cubic phase, whose N atoms are disordered. So a structure in which the slab's atoms have moved far can count some of that gain as binding. The clean slab was relaxed in each semilocal method, also from one random shake, which found nothing lower by over 0.02 eV.", "method": {"rev-vdW-DF2": "Plane-wave PAW in the DFT code, with a cutoff of 510 eV (the middle of a smooth one), 3 × 3 k-points centred on Γ, Gaussian smearing of 0.15 eV extrapolated to zero, and a dipole correction. Sites and saddles were run without spin, unless a test of each found a lower magnetic state. Each site and saddle is converged to 0.03 eV/Å on DFT's own forces, and each saddle's DFT curvature along its path is negative or nearly zero, unless a doubt says otherwise. Forces had an SCF tolerance of 1e-6 eV an atom, which is looser than the default. Each energy had the default, and the program's search for lower electronic states. In a magnetic slab that search keeps the order of the slab's moments.", "r²SCAN+rVV10": "Converged in the same way in the same cell, with a cutoff of 510 eV. rev-vdW-DF2's points didn't give its barriers, so it had a search of its own, from those paths.", "RPBE": "Converged in the same way in the same cell, with a cutoff of 510 eV. Its points began at rev-vdW-DF2's, and it had no search of its own for other sites or paths.", "search": "The learned potential PET-OMat-S v1.0.0 and then PET-OMAD-S v1.0.0, corrected to this case's 32 rev-vdW-DF2 points, proposed the structures. From 9 unlike places it found 2 sites and traced 3 paths between sites. Exchange with the surface's atoms isn't covered. Every energy here is DFT's, but which sites a saddle joins, and the stability of each point in other directions, rest on that corrected potential.", "left_out": "The energies have no zero-point or thermal part, and no spin–orbit coupling. The cell is neutral, and the surface has no defects but those named."}, "known_errors": ["Against 87 measured barriers on flat faces, mostly of metals, r²SCAN+rVV10's median error is 26% (0.08 eV), more often too high than too low, which misses our mark of 20%. Between cases that share an adatom or a substrate and differ by over 0.1 eV, it has the right order in 169 of 186 pairs, with a mean error of 47% of the mean difference. The measurements have errors too, and those of different laboratories sometimes differ severalfold. Only 9 of them aren't on metals (Ge(001), Si(001), TiO2(110), graphene), and there the median error is 31% (0.09 eV), or 26% in PBEsol.", "Against 26 measured adsorption energies of metal atoms, nearly all on metals, r²SCAN+rVV10's median error is 26% (0.53 eV; always guessing the measured median gives 15%), and it binds too strongly in 21. That misses our mark of 10%.", "A harder search from other starts, begun on another potential, was made for 19 random cases of this sort (4 slower ones, on the less symmetric faces above all, had not ended, and may do worse). It changed 1 of 18 barriers by over 0.03 eV (+0.12 eV), and 3 more had a value in only one of the searches. Rearranged structures are only met by chance, and it met one over 0.1 eV below the usual search's lowest in 4 of those cases. In one its lowest site was 0.1 eV (3%) lower.", "Thicker or wider slabs of this sort weren't tried with an adatom."], "meanings": "An adsorption energy is from the clean slab and the free atom, and is negative where the atom binds. A barrier for hopping is the highest saddle on the lowest route that was found from the adatom's lowest site to a copy of it, less that site's energy. A structure counts as rearranged, and not as a site, if an atom of the slab has left its place, or if the adatom lies over 2 Å below where it would touch the slab from above (by covalent radii).", "doubts": ["Some of these results are doubtful; see the notes after them."], "energies_eV": {"barrier for hopping, in the easiest direction": {"rev-vdW-DF2": 1.063, "r²SCAN+rVV10": 1.131, "RPBE": 1.037}, "barrier for hopping, in any other direction": {"rev-vdW-DF2": 1.108, "r²SCAN+rVV10": 1.131, "RPBE": 1.08}, "adsorption energy": {"rev-vdW-DF2": -4.703, "r²SCAN+rVV10": -4.498, "RPBE": -3.911}, "adsorption energy in the rearranged structure": {"rev-vdW-DF2": -4.884}}, "agreement_between_methods": ["The barrier for hopping spans 0.094 eV among these 3 methods, or 9% of their mean size.", "The adsorption energy spans 0.792 eV among these 3 methods, or 18% of their mean size.", "They agree on the sign of each energy that more than one of them gives."], "rates_per_second": {"about": "At 25, 100, 250 and 400 °C, for crossing one copy of that saddle from the site that its barrier counts from, by transition-state theory with no tunnelling or recrossing. Every method takes rev-vdW-DF2's prefactors, which treat the adatom alone, on a held slab, as a quantum harmonic oscillator. The prefactors haven't been checked against measurements, and an error of 0.1 eV in a barrier changes a rate 49-fold at 25 °C and 5.6-fold at 400 °C.", "hopping, in the easiest direction": {"prefactor": "1.7e12, 1.7e12, 1.7e12, 1.7e12 (from vibrations of 3.3, 4.3 and 4.4 THz at the site, and 4.8 and 7.7 THz across the saddle)", "rev-vdW-DF2": "1.8e-6, 7.4e-3, 9.8e1, 1.9e4", "r²SCAN+rVV10": "1.3e-7, 8.9e-4, 2.2e1, 5.8e3", "RPBE": "4.9e-6, 1.7e-2, 1.7e2, 2.9e4", "fastest_over_slowest": "39, 19, 8, 5.1"}, "hopping, in any other direction": {"prefactor": "1.7e12, 1.8e12, 1.8e12, 1.8e12 (from vibrations of 3.3, 4.3 and 4.4 THz at the site, and 4.6 and 7.6 THz across the saddle)", "rev-vdW-DF2": "3.3e-7, 1.9e-3, 3.8e1, 9.1e3", "r²SCAN+rVV10": "1.3e-7, 9.4e-4, 2.3e1, 6.1e3", "RPBE": "9.7e-7, 4.6e-3, 7.0e1, 1.5e4", "fastest_over_slowest": "7.3, 4.9, 3.1, 2.4"}}, "routes_in_rev-vdW-DF2": {"barrier for hopping, in the easiest direction": "On the corrected potential the route has 3 moves, of 2.1, 1.3 and 2.1 Å, and advances by (3.0, -3.0) Å.", "barrier for hopping, in any other direction": "On the corrected potential the route has 3 moves, of 2.1, 1.4 and 2.1 Å, and advances by (-3.0, -3.0) Å."}, "sites_and_saddles_in_rev-vdW-DF2": {"lowest site": {"nearest_neighbours_A": "2 W at 2.52, 2 W at 2.57", "height_over_the_clean_slab's_outermost_atom_A": 1.12, "most_displaced_atom_of_the_slab": "N, by 0.05 Å", "adatom's_Bader_charge_e": -0.41, "adatom's_Hirshfeld_moment_muB": 0.0, "change_in_the_work_function_eV": 0.12, "atoms_around_the_adatom_A": "Ni 0.00 0.00 0.00; W 1.51 -1.50 -1.35; W -1.51 1.51 -1.35; W -1.51 -1.51 -1.43; W 1.51 1.51 -1.43; W 0.00 0.00 -3.14; N -3.06 0.01 -1.16; N -0.01 3.06 -1.16; N 0.01 -3.06 -1.16; N 3.06 -0.01 -1.16; N -1.51 1.51 -3.40; N 1.51 -1.51 -3.40"}, "saddle of the hop in the easiest direction": {"energy_over_the_lowest_site_eV": 1.063, "nearest_neighbours_A": "1 N at 1.83, 1 W at 2.34", "height_over_the_clean_slab's_outermost_atom_A": 1.49, "most_displaced_atom_of_the_slab": "W, by 0.22 Å", "adatom's_Bader_charge_e": -0.08, "adatom's_Hirshfeld_moment_muB": 0.0, "change_in_the_work_function_eV": 0.05, "adatom's_rough_share_of_the_motion_along_the_path": 0.94, "atoms_around_the_adatom_A": "Ni 0.00 0.00 0.00; N -0.64 -0.64 -1.60; W 1.14 1.14 -1.69; W -2.04 0.96 -1.82; W 0.96 -2.04 -1.82; W -2.13 -2.14 -1.76; W -0.53 -0.53 -3.73; N 2.57 2.57 -1.46; N 0.99 0.98 -3.75"}, "saddle of the hop in another direction": {"energy_over_the_lowest_site_eV": 1.108, "nearest_neighbours_A": "1 N at 1.83, 1 W at 2.34", "height_over_the_clean_slab's_outermost_atom_A": 1.46, "most_displaced_atom_of_the_slab": "N, by 0.23 Å", "adatom's_Bader_charge_e": -0.08, "adatom's_Hirshfeld_moment_muB": 0.0, "change_in_the_work_function_eV": 0.04, "adatom's_rough_share_of_the_motion_along_the_path": 0.94, "atoms_around_the_adatom_A": "Ni 0.00 0.00 0.00; N -0.70 0.70 -1.55; W 1.05 -1.05 -1.80; W 0.99 2.10 -1.68; W -2.10 -0.99 -1.68; W -2.13 2.13 -1.84; W -0.54 0.54 -3.68; N 2.51 -2.51 -1.50"}, "other site 1": {"energy_over_the_lowest_site_eV": 0.985, "nearest_neighbours_A": "1 N at 1.88, 1 W at 2.41, 1 W at 2.46", "height_over_the_clean_slab's_outermost_atom_A": 1.49, "most_displaced_atom_of_the_slab": "W, by 0.16 Å", "adatom's_Bader_charge_e": -0.09, "adatom's_Hirshfeld_moment_muB": 0.0, "change_in_the_work_function_eV": 0.01, "atoms_around_the_adatom_A": "Ni 0.00 0.00 0.00; N -1.11 -0.02 -1.52; W 0.65 1.59 -1.70; W 0.56 -1.56 -1.82; W -2.51 1.50 -1.84; W -2.54 -1.58 -1.75; W -0.97 -0.03 -3.69; N 2.07 -3.05 -1.51; N 2.10 3.05 -1.47; W 2.06 -0.01 -3.50; N 0.53 1.49 -3.75"}, "rearranged structure": {"energy_over_the_lowest_site_eV": -0.181, "nearest_neighbours_A": "1 N at 1.87, 1 W at 2.35, 1 W at 2.40, 1 W at 2.64, 1 W at 2.67", "height_over_the_clean_slab's_outermost_atom_A": 0.7, "most_displaced_atom_of_the_slab": "N, by 1.85 Å, with its neighbours 1 Ni at 1.87, 1 W at 1.94, 1 W at 1.95 Å", "adatom's_Bader_charge_e": -0.34, "adatom's_Hirshfeld_moment_muB": 0.0, "change_in_the_work_function_eV": 0.18, "atoms_around_the_adatom_A": "Ni 0.00 0.00 0.00; N 1.84 -0.02 0.33; W -1.31 1.60 -1.13; W -1.41 -1.69 -0.95; W 1.97 -1.47 -0.96; W 2.03 1.51 -0.87; W 0.32 0.03 -2.81; N -1.18 -1.49 -2.97; N 1.82 1.52 -2.96; W -2.72 -0.02 -2.73; W 0.28 -3.02 -2.69; W 0.35 3.05 -2.69"}}, "in_the_other_searches": {"r²SCAN+rVV10": {"lowest site": {"nearest_neighbours_A": "2 W at 2.46, 2 W at 2.47, 1 W at 2.84", "size_of_the_adatom's_moment_muB": 0.05}, "saddle of the easiest hop": {"nearest_neighbours_A": "1 N at 2.25, 1 W at 2.39, 1 W at 2.40", "size_of_the_adatom's_moment_muB": 0.4}}}, "clean_surface": {"work_function_eV": {"rev-vdW-DF2": 4.22, "r²SCAN+rVV10": 3.87, "RPBE": 3.7}, "top_layer's_d_band_centre_from_the_Fermi_level_eV": {"rev-vdW-DF2": {"W": -0.22}}, "largest_Hirshfeld_moment_of_an_atom_muB": {"rev-vdW-DF2": 0.0, "r²SCAN+rVV10": 0.42, "RPBE": 0.0}}, "free_atom": {"moment_muB": {"rev-vdW-DF2": 2.0, "r²SCAN+rVV10": 2.0, "RPBE": 2.0}}, "notes_on_the_results": {"doubts": ["The search met a structure in which the atom has gone beneath the surface, or displaced or reacted with its atoms, and which is 0.18 eV lower in rev-vdW-DF2. So any barriers are those of a metastable adatom, and the barrier to that structure, which wasn't calculated, may be lower.", "For the free atom, the program warned in rev-vdW-DF2 that it couldn't confirm the electronic state as the lowest.", "The clean slab is magnetic in r²SCAN+rVV10 (up to 0.42 μB on an atom), but not in rev-vdW-DF2 and RPBE. That magnetism may be an error of the functional, which its values then carry."]}, "run_times": ["r²SCAN+rVV10 relaxation of a clean slab (96 atoms): 4,241 s on 16 vCPUs (AMD EPYC).", "rev-vdW-DF2 relaxation of a clean slab, 2 runs (96 atoms): 83 to 609 s each on 16 vCPUs (AMD EPYC).", "search for sites and paths on the learned potential PET-OMat-S v1.0.0 (97 atoms): 207 s on 8 vCPUs (AMD EPYC).", "rev-vdW-DF2 single points that steer the search in the DFT code, 7 runs (97 atoms): 74 to 373 s each on 16 vCPUs (AMD EPYC, Intel Xeon).", "search for sites and paths on the learned potential PET-OMAD-S v1.0.0, corrected to the DFT points so far, 6 runs (97 atoms): 108 to 413 s each on 8 vCPUs (AMD EPYC, Intel Xeon).", "rev-vdW-DF2 points that settle a minimum, and its search for lower states, in the DFT code, 3 runs (97 atoms): 623 to 2,368 s each on 16 vCPUs (AMD EPYC, Intel Xeon, Intel Xeon 6975P-C).", "rev-vdW-DF2 points that settle a saddle, and its search for lower states, in the DFT code, 3 runs (97 atoms): 900 to 1,312 s each on 16 vCPUs (Intel Xeon).", "rev-vdW-DF2 single point of a clean slab, with the search for lower states, in the DFT code (96 atoms): 494 s on 16 vCPUs (AMD EPYC).", "rev-vdW-DF2 states of a free atom in the DFT code (1 atoms): 324 s on 8 vCPUs (AMD EPYC).", "rev-vdW-DF2 single points for the adatom's vibrations in the DFT code, 3 runs (97 atoms): 589 to 787 s each on 16 vCPUs (AMD EPYC 9755, Intel Xeon).", "r²SCAN+rVV10 single point of a clean slab, with the search for lower states, in the DFT code (96 atoms): 2,862 s on 16 vCPUs (AMD EPYC).", "r²SCAN+rVV10 states of a free atom in the DFT code (1 atoms): 150 s on 8 vCPUs (AMD EPYC).", "r²SCAN+rVV10 points that settle a minimum, and its search for lower states, in the DFT code (97 atoms): 1,676 s on 32 vCPUs (AMD EPYC).", "r²SCAN+rVV10 points that settle a saddle, and its search for lower states, in the DFT code, 3 runs (97 atoms): 3,077 to 8,308 s each on 32 vCPUs (AMD EPYC, Intel Xeon).", "r²SCAN+rVV10 single points that steer the search in the DFT code, 2 runs (97 atoms): 3,990 to 4,940 s each on 16 vCPUs (Intel Xeon).", "r²SCAN+rVV10 points that settle a minimum, and its search for lower states, in the DFT code, 2 runs (97 atoms): 3,988 to 4,510 s each on 16 vCPUs (AMD EPYC).", "RPBE relaxation of a clean slab, 2 runs (96 atoms): 103 to 472 s each on 16 vCPUs (AMD EPYC).", "RPBE single point of a clean slab, with the search for lower states, in the DFT code (96 atoms): 574 s on 16 vCPUs (AMD EPYC).", "RPBE states of a free atom in the DFT code (1 atoms): 23 s on 8 vCPUs (AMD EPYC).", "RPBE points that settle a minimum, and its search for lower states, in the DFT code (97 atoms): 772 s on 16 vCPUs (Intel Xeon).", "RPBE points that settle a saddle, and its search for lower states, in the DFT code, 3 runs (97 atoms): 1,128 to 1,827 s each on 16 vCPUs (AMD EPYC, Intel Xeon, Intel Xeon 6975P-C)."]}